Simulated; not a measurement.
{"formula": "NaBaCdAs2", "space_group": "C2/m", "property": "relaxed structure and formation energy", "method": {"name": "r²SCAN+rVV10", "program": "dft"}, "notes": ["A learned potential took the relaxation's first steps, and DFT finished it. No distortion of lower symmetry was looked for, except any that an order of spins or orbitals brings, so the crystal may be unstable against one.", "The hull is built from a list of measured and predicted phases of these elements, in the same method. Most of those were relaxed by a learned potential and then loosely by DFT, which in a few left the potential's cell as it was.", "A label such as As1 counts that element's sites, in the structure's order.", "The formation energy is relative to bcc Na, bcc Ba, hcp Cd and grey As.", "Our list of phases has no other structure of this formula, so none was compared."], "caution": "Some of these results are doubtful; see the notes after them.", "structure": {"cell": {"a": 13.563, "b": 4.469, "c": 10.86, "beta": 123.07}, "sites": [["Na", "4i", 0.1412, 0, 0.1014], ["Ba", "4i", 0.0271, 0, 0.686], ["Cd", "4i", 0.2994, 0, 0.6422], ["As", "4i", 0.3338, 0, 0.408], ["As", "4i", 0.4787, 0, 0.099]], "relaxed_in": "r²SCAN+rVV10", "before_relaxation": {"source": "a calculated one from the Alexandria database", "space_group": "C2/m", "cell": {"a": 13.752, "b": 4.532, "c": 11.009, "beta": 122.81}, "sites": [["Na", "4i", 0.1417, 0, 0.1021], ["Ba", "4i", 0.0255, 0, 0.6872], ["Cd", "4i", 0.2981, 0, 0.6419], ["As", "4i", 0.3361, 0, 0.4089], ["As", "4i", 0.4792, 0, 0.0995]]}}, "values": {"formation_energy_eV_per_atom": -0.791, "energy_above_hull_meV_per_atom": 55, "cohesive_energy_eV_per_atom": 2.95, "band_gap_eV": 0.18, "gap_is_direct": false, "least_direct_gap_eV": 0.28, "density_g_per_cm3": 5.09, "volume_Å3_per_atom": 27.58, "magnetic_order": "none", "dimensions_of_bonding": 3, "is_polar": false, "nearest_neighbours_Å": {"As–As": 2.51, "Cd–As": 2.73, "Na–As": 2.9, "Ba–As": 3.26}, "neighbours": {"Na": "5 As (1 at 2.90, 2 at 2.92 and 2 at 3.13 Å), 1 Na at 3.21 Å and 2 Cd at 3.31 Å", "Ba": "6 As (2 at 3.26, 2 at 3.42 and 2 at 3.51 Å) [distorted BaAs₆ trigonal prism]", "Cd": "4 As (2 at 2.73, 1 at 2.78 and 1 at 2.83 Å) and 2 Na at 3.31 Å [CdAs₄ tetrahedron, angles 104 to 116°]", "As1": "3 Cd (2 at 2.73 and 1 at 2.83 Å), 1 Na at 2.90 Å and 4 Ba (2 at 3.42 and 2 at 3.51 Å)", "As2": "1 As at 2.51 Å, 1 Cd at 2.78 Å, 4 Na (2 at 2.92 and 2 at 3.13 Å) and 2 Ba at 3.26 Å"}, "shortest_distances_of_other_pairs_Å": {"Cd–Cd": 3.44, "Ba–Cd": 3.63, "Ba–Ba": 3.69, "Na–Ba": 3.89}, "lowest_mixture_of_other_formulas": [{"formula": "Na2Ba4Cd3As6", "space_group": "Cmcm", "share_of_atoms": 0.75, "formation_energy_eV_per_atom": -0.961, "structure_is_by_analogy": true}, {"formula": "NaCdAs", "space_group": "Pnma", "share_of_atoms": 0.15, "formation_energy_eV_per_atom": -0.495, "structure_is_from": "the Materials Project"}, {"formula": "NaAs", "space_group": "P2_1/c", "share_of_atoms": 0.1, "formation_energy_eV_per_atom": -0.509, "structure_is_from": "the Materials Project"}], "energy_above_that_mixture_meV_per_atom": 55}, "notes_on_the_results": {"notes": ["With a gap as narrow as this crystal's, r²SCAN+rVV10 can put the wrong valley lowest, as it does in Ge.", "Through its 5 As, Na shares a face with 1 Na, edges with 4 Na, 2 Ba and 2 Cd, and corners with 8 Ba and 3 Cd. Through its 6 As, Ba shares faces with 3 Ba, edges with 2 Na, 2 Ba and 4 Cd, and corners with 8 Na and 6 Cd. Through its 4 As, Cd shares edges with 2 Na, 4 Ba and 2 Cd, and corners with 3 Na, 6 Ba and 2 Cd (Cd–As–Cd 110°).", "No moments survive from a start with parallel spins.", "The band gap is indirect, from the zone-boundary point k = (0, 0, 0.5) to a point near k = (0.29, 0, −0.38). At their nearest, the two edges' k-points lie 0.22 Å⁻¹ apart. The least direct gap lies at a point near k = (0.28, 0, −0.4). Here k is in the reciprocal axes of the conventional cell.", "In r²SCAN+rVV10, a gap as narrow as this crystal's is often half the real one, or less."], "on_the_method": {"known_error": "On compounds with a large volume per atom in our tests, it missed measured formation enthalpies by 0.06 eV per atom and volumes by 1.7% on average. Its competing phases and elements may have used any of our builds. Put on one zero, their energies agreed within 0.13 meV per atom in nine of ten, but about one magnetic run in fifty ended in another state."}}, "run_times": {"relaxation_and_ground_state": ["The learned potential PET-MAD, first guess at the structure, which DFT may not use (10 atoms): 10 s on 4 vCPUs (Intel Xeon).", "r²SCAN+rVV10 single point (10 atoms, 30 k-points, spin-polarised): 20 s on 4 vCPUs (Intel Xeon).", "r²SCAN+rVV10 single point (10 atoms, 160 k-points): 16 s on 16 vCPUs (Intel Xeon).", "r²SCAN+rVV10 relaxation (10 atoms, 81 k-points, 7 steps): 16 s on 16 vCPUs (Intel Xeon).", "r²SCAN+rVV10 single point with band energies, 3 runs (10 atoms, 108 k-points): from 11 s (bands at 39 k-points) to 18 s (bands at 141 k-points) on 16 vCPUs (Intel Xeon), summing to 40 s.", "Together these used 21 vCPU-minutes."]}}